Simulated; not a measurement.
{"formula": "Ta4Fe2C", "space_group": "Fd-3m", "property": "magnetic ground state among collinear orders", "method": {"name": "r²SCAN", "program": "dft", "known_error": "On metals of V to Ni other than oxides and halides in our tests, it told rightly whether a magnet has a net moment or is an antiferromagnet in 82 of 96, made strong magnets' net moments 14% too large on average, and gave moments to 13 of 22 that have no magnetic order. Its competing phases and elements may have used any of our builds. Put on one zero, their energies agreed within 0.13 meV per atom in nine of ten, but about one magnetic run in fifty ended in another state."}, "notes": ["The moments are spins alone, and a site's is that within a sphere whose radius is about 0.4 of its atom's shortest bond.", "A label such as Ta1 counts that element's sites, in the structure's order.", "The values with spin–orbit coupling rest on a further run, with no atom moved and the spins started along c. All the others leave it out.", "r²SCAN puts the magnetic metals Cr, Fe and Co too low in energy beside many of their compounds, so one that has been made can seem unstable, most of all where that element is among its competing phases.", "Plain r²SCAN's moments in the antiferromagnetic metals that we tested were about right where the measured ones are large, but 1 to 2 μB too high where those are about 2 μB or less. Plain r²SCAN also gives moments, small or large, to many metals that have no magnetic order."], "caution": "Some of these results are doubtful; see the notes after them.", "values": {"magnetic_order": "antiferromagnetic", "kind_of_order_is_decided_in_this_method": true, "net_moment_μB_per_formula_unit": 0.0, "site_moments_μB": {"Ta1": [0.27, -0.27, 0.0], "Ta2": [0.04, -0.04, 0.0], "Fe": [2.28, -2.28, 2.26, -2.26]}, "with_spin_orbit": {"sizes_of_spin_moments_μB": {"Ta": {"from": 0.0, "to": 0.27}, "Fe": 2.26}}, "without_it_on_the_same_k_points": {"sizes_of_spin_moments_μB": {"Ta": {"from": 0.0, "to": 0.27}, "Fe": 2.27}}, "list_of_orders": [{"order": "the ground state's order (spins opposed in none of the Fe–Fe pairs at 2.71 Å and half at 4.25 Å)", "energy_meV_per_magnetic_atom": -18.9}, {"order": "spins opposed in none of the Fe–Fe pairs at 2.71 Å and all at 4.25 Å", "energy_meV_per_magnetic_atom": -3.6}, {"order": "parallel spins", "energy_meV_per_magnetic_atom": 0}, {"order": "spins opposed in 1/4 of the Fe–Fe pairs at 2.71 Å and 1/4 at 4.25 Å", "energy_meV_per_magnetic_atom": 30}]}, "structure": {"origin_choice": 2, "cell": {"a": 11.687}, "sites": [["Ta", "16c", 0, 0, 0], ["Ta", "48f", 0.4386, 0.125, 0.125], ["Fe", "32e", 0.2089, 0.2089, 0.2089], ["C", "16d", 0.5, 0.5, 0.5]], "relaxed_in": "r²SCAN", "starting_structure": "a guess, made by putting other elements into another crystal's structure, and relaxing or resizing it with learned potentials"}, "ground_state": {"method": "r²SCAN", "program": "dft", "energy_above_hull_meV_per_atom": 29}, "notes_on_the_results": {"notes": ["By their coarse meshes of k-points, the list's energies can be several meV off.", "Spins are parallel out to 2.77 Å, and opposed in half of the Fe–Fe pairs at 4.24 Å and in half at 5.07 Å. The spins form (110) layers 1.4 Å apart, three up and three down.", "This is the lowest state found from 25 collinear starts. The list's distances and energies, per Fe, are from rougher runs with fewer k-points, on the structure relaxed from parallel spins. With the two compared states relaxed and with the full k-points, this state lies 36 meV per Fe below parallel spins. The list leaves out further states, from +44 up.", "In its magnetic order, a distortion strains the crystal by up to 0.3% and shifts atoms by up to 0.02 Å, which is averaged out in the structure that is given."]}}